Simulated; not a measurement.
{"formula": "GeNb2Te4", "space_group": "P2_1/c", "property": "point defect", "of": {"defect": "Se on Te's site", "site": ["Te", "4e", 0.3733, 0.7387, 0.1185]}, "method": {"name": "HSE06 supercell at one k-point, with the atoms held where r²SCAN+rVV10 left them after a search in PBEsol, and corrected for its size", "program": "VASP 6.6.1, with our DFT code for the band gap and the permittivities, and pydefect 0.10.1 for the correction", "known_error": "This sort of defect wasn't checked systematically, but donors' levels deeper than 0.1 eV were 0.3 eV from measured ones on average, and anion vacancies' 0.5 eV; those tests had no host whose gap r²SCAN closes."}, "notes": ["An electron that might trap itself beside it wasn't sought. Only the nearest neighbours are listed, so longer bonds may be left out."], "caution": "Some of these results are doubtful; see the notes after them.", "structure": {"cell": {"a": 6.483, "b": 7.947, "c": 15.053, "beta": 107.4}, "sites": [["Ge", "4e", 0.25, 0.1253, 0.2495], ["Nb", "4e", 0.144, 0.715, 0.7499], ["Nb", "4e", 0.3558, 0.0344, 0.7503], ["Te", "4e", 0.0564, 0.011, 0.3813], ["Te", "4e", 0.1266, 0.5112, 0.3819], ["Te", "4e", 0.3733, 0.7387, 0.1185], ["Te", "4e", 0.4447, 0.241, 0.1182]], "relaxed_in": "r²SCAN+rVV10", "starting_structure": "a calculated one from the Materials Project"}, "values": {"host_band_gap_eV": 0.24, "stable_charges": [0], "transition_levels": []}, "ground_state": {"method": "r²SCAN+rVV10", "program": "our DFT code", "energy_above_hull_meV_per_atom": 0, "magnetic_order": "none"}, "notes_on_the_results": {"notes": ["Charges from +2 to −2 were calculated, in a supercell of 56 atoms whose images lie 10.3 Å apart. There, at one mean-value k-point, away from Γ, VASP relaxed 17 defect structures with PBEsol, and then, with r²SCAN+rVV10, the best at each charge that the defect held. A relaxation stops, often at its first step in the second functional, once it is predicted to gain under 4 meV more in the first or 8 meV in the second, and that gain is counted. One that runs out of steps may have up to 50 meV left. The size correction (after Kumagai and Oba) uses a static permittivity of 10 to 24 by axis, from our DFT code's perturbation theory with r²SCAN. That functional gives this crystal a direct gap of only 0.33 eV, so the permittivity is a rough one, from a coarse k-mesh that avoids the points of high symmetry. Of three sites it is on the one that is lowest at a charge of 0, by 0.00 and 0.00 eV in PBEsol. Its other charges were started only there, and on another site its levels may differ. Of the four sites that Te has, only three were calculated.", "VASP then ran HSE06 on one of the defect's structures and on the perfect cell, with the atoms held. Those are the states that were stable in r²SCAN or might become so, and the hybrid hasn't tested any other charge. The valence-band top is the perfect cell's highest level, moved by r²SCAN's step from its k-point to the true top, and the gap of 0.2 eV is HSE06's by our DFT code. Spin–orbit coupling is left out, and may narrow that gap by up to a few tenths of an eV.", "The defect is neutral at every Fermi level, with no level found in the gap. No positive state was found to be stable in the gap. No negative state was found to be stable in the gap.", "Counting from the valence-band top, the study from r²SCAN+rVV10's energies, in the same gap, has no level in the gap.", "At a charge of 0, it has 3 Nb at 2.64 to 2.79 Å, 1 Ge at 2.66 Å and 1 Te at 3.23 Å, where Te had 1 Ge at 2.80 Å, 3 Nb at 2.83 to 2.97 Å and 1 Te at 3.32 Å.", "The remaining notes are on the crystal's structure and ground state.", "The ground state's band edges weren't searched for again with spin–orbit coupling, so its gap with that may be too wide.", "In r²SCAN+rVV10, a gap as narrow as this crystal's is often half the real one, or less."]}, "run_times": {"this_property": ["Our DFT code, r²SCAN single point, 2 runs (28 atoms): 11 s (18 k-points) and 24 s (60 k-points) on 16 vCPUs.", "Our DFT code, r²SCAN single point with band energies, 2 runs (28 atoms, 36 k-points): 84 s (bands at 14 k-points) and 2.0 min (bands at 92 k-points) on 4 vCPUs (Intel Xeon).", "Our DFT code, HSE06 single point with band energies, 2 runs (28 atoms, 16 k-points): 5.4 min (bands at 1 k-point) and 6.4 min (bands at 5 k-points) on 32 vCPUs (AMD EPYC).", "Our DFT code, HSE06 single point (28 atoms, 16 k-points): 6.3 min on 32 vCPUs (AMD EPYC).", "Our DFT code, r²SCAN single point with band energies (28 atoms, 30 k-points, bands at 4 k-points): 15 s on 16 vCPUs (AMD EPYC).", "Our DFT code, r²SCAN DFPT permittivity and Born charges with their ground state (28 atoms, 18 k-points): 22 min on 16 vCPUs (AMD EPYC).", "Our DFT code, r²SCAN DFPT Γ-point phonons with their ground state (28 atoms, 18 k-points): 3.6 h on 16 vCPUs (AMD EPYC).", "pydefect, finite-size charge corrections, 12 runs: 2 to 3 s each on 4 vCPUs (AMD EPYC), summing to 26 s.", "Its runs, timed or not, include those on the perfect crystal, and the semilocal search for the defect's structures."]}}